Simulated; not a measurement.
{"formula": "Ag2PbSeS", "space_group": "I4cm", "property": "orbital make-up of the electronic states", "method": {"name": "r²SCAN+rVV10, with Löwdin's projections of the states", "program": "our DFT code", "known_error": "In our tests on 61 crystals, our DFT code and VASP agreed within 0.05 eV on a centre and 1 point on a share nine times in ten, but another choice of orbitals often changes a share by 10 to 60% of itself, and typically moves a centre by 0.1 eV, or by 0.3 for an early metal's d and 0.7 for a metal's p."}, "notes": ["Our DFT code projects the states on free atoms' orbitals, made orthogonal by Löwdin's method, and our own script averages over energy, so counts and shares are approximate.", "A shell's centre is the mean energy of the middle 80% of its filled states, over all its element's atoms, and its marks are the means around their 10% and 90% points. Its count includes its share of the bonds, so a formally empty shell has one too.", "The shares of the highest filled and the lowest empty state are means over any states that are degenerate with them. Those within 0.3 eV can differ, since a flatter band nearby can outweigh that state.", "The rest of the states lies in shells that aren't named, such as most elements' outer s, or in no orbital, as between the atoms. Most metals' empty p shells aren't projected on, so their neighbours' counts and shares take in part of that weight.", "These states are calculated without spin–orbit coupling, which would split Pb 6p and Se 4p, and could mix or swap the make-up of the band edges.", "The remaining notes are on the crystal's structure and ground state.", "The ground state's two gaps alone don't show whether spin–orbit coupling has inverted the bands.", "r²SCAN+rVV10 puts Cu's and Ag's filled d levels too high, so such a compound's gap is typically 0.6 to 1.1 eV too narrow, and can close.", "With spin–orbit coupling a gap in r²SCAN+rVV10 is usually too narrow, unless the bands are inverted, so it needn't be nearer the real one than the gap without."], "values": {"filled_shells": {"Ag 4d": {"electrons_per_atom": 9.8, "centre_eV": -3.89, "lower_mark_eV": -5.1, "upper_mark_eV": -2.2}, "Pb 6s": {"electrons_per_atom": 1.9, "centre_eV": -7.43, "lower_mark_eV": -9.8, "upper_mark_eV": -1.7}, "Pb 6p": {"electrons_per_atom": 1.7, "centre_eV": null, "lower_mark_eV": null, "upper_mark_eV": -1.2}, "Se 4p": {"electrons_per_atom": 4.7, "centre_eV": -2.46, "lower_mark_eV": -5.3, "upper_mark_eV": -0.7}, "S 3p": {"electrons_per_atom": 4.9, "centre_eV": -3.15, "lower_mark_eV": -5.6, "upper_mark_eV": -0.7}}, "shares_within_0.3_eV_of_the_valence_band_top_percent": {"Se 4p": 57, "Pb 6s": 16, "S 3p": 10, "Ag 4d": 8, "Pb 6p": 5, "the rest": 3}, "shares_within_0.3_eV_of_the_conduction_band_bottom_percent": {"Pb 6p": 63, "Se 4p": 6, "Ag 4d": 3, "S 3p": 1, "Pb 6s": 1, "the rest": 26}, "shares_of_the_highest_filled_state_percent": {"Se 4p": 64, "Pb 6s": 19, "Ag 4d": 7, "S 3p": 5, "Pb 6p": 3, "the rest": 2}, "shares_of_the_lowest_empty_state_percent": {"Pb 6p": 68, "Ag 4d": 3, "Se 4p": 2, "the rest": 27}}, "structure": {"cell": {"a": 6.151, "c": 12.676}, "sites": [["Ag", "8c", 0.1657, 0.6657, 0], ["Pb", "4a", 0, 0, 0.2048], ["Se", "4b", 0.5, 0, 0.1814], ["S", "4a", 0, 0, 0.4173]], "relaxed_in": "r²SCAN+rVV10", "starting_structure": "a calculated one from the Alexandria database"}, "ground_state": {"method": "r²SCAN+rVV10", "program": "our DFT code", "energy_above_hull_meV_per_atom": 54, "magnetic_order": "none"}, "notes_on_the_results": {"notes": ["Part of Pb 6p lies far down, among the s bands, which pull its lower mark down to −11.9 eV, and can pull its centre too, which comes out at −4.01 eV, so neither is given as a value.", "Energies are from the valence-band top, and states are counted down to −12 eV, or −17 for Pb 6s, Pb 6p, Se 4p and S 3p. A shell may have gaps between its marks, so its centre is a mean and needn't be a level. Weight in a distant band can pull a mark far out, and the centre too."]}, "run_times": {"this_property": ["Our DFT code, r²SCAN+rVV10 single point with density of states (10 atoms, 6×6×6 k-mesh, 10×10×10 k-mesh for the density of states): 46 s on 16 vCPUs (Intel Xeon)."]}}